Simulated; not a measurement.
{"formula": "TiNiSi", "space_group": "F-43m", "property": "Bader charges", "method": {"name": "r²SCAN, with Bader's analysis of the density", "program": "our DFT code", "known_error": "In our tests on over 100 crystals, our DFT code's and VASP's mean charges of an element differed by 0.01 e in the median, and by about 0.3 e at most, in perchlorates, where our DFT code's match a calculation with all the electrons."}, "notes": ["A Bader charge is not an oxidation state: in a salt it's usually smaller, and in an alloy it also counts how the atoms share the space.", "Our own script averages the atoms' charges, and gives any maximum of the density on a bond between two like atoms of a non-metal or metalloid to those atoms.", "The remaining notes are on the crystal's structure and ground state.", "In an intermetallic compound, boride, carbide or silicide of a transition metal, the gap in r²SCAN can be too wide as well as too narrow."], "structure": {"cell": {"a": 5.541}, "sites": [["Ti", "4a", 0, 0, 0], ["Ni", "4c", 0.25, 0.25, 0.25], ["Si", "4b", 0.5, 0.5, 0.5]], "relaxed_in": "r²SCAN", "starting_structure": "a calculated one from the Alexandria database"}, "values": {"mean_charges_e": {"Ti": 1.48, "Ni": -1.13, "Si": -0.35}, "mean_basin_volumes_Å3": {"Ti": 9.8, "Ni": 15.3, "Si": 17.4}}, "ground_state": {"method": "r²SCAN", "program": "our DFT code", "energy_above_hull_meV_per_atom": 47, "magnetic_order": "none"}, "notes_on_the_results": {"notes": ["The remaining notes are on the crystal's structure and ground state.", "The crystal lies 47 meV per atom above another structure of this formula, a measured one (COD 2310665) in space group Pnma."]}, "run_times": {"this_property": ["Our DFT code, r²SCAN single point with Bader charges (3 atoms, 1,024 k-points): 7 s on 4 vCPUs (AMD EPYC)."]}}